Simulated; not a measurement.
{"formula": "Sc4PS3", "space_group": "Pm-3m", "property": "relaxed structure and formation energy", "method": {"name": "r²SCAN", "program": "dft", "known_error": "On compounds other than oxides and halides in our tests, it missed measured formation enthalpies by 0.06 eV per atom and volumes by 1.6% on average. Its competing phases and elements may have used any of our builds. Put on one zero, their energies agreed within 0.13 meV per atom in nine of ten, but about one magnetic run in fifty ended in another state."}, "notes": ["A learned potential took the relaxation's first steps, and DFT finished it. No distortion of lower symmetry was looked for, except any that an order of spins or orbitals brings, so the crystal may be unstable against one.", "The hull is built from a list of measured and predicted phases of these elements, in the same method. Most of those were relaxed by a learned potential and then loosely by DFT, which in a few left the potential's cell as it was.", "In our tests the cohesive energies of 22 transition metals missed by 0.4 eV per atom on average, and a compound carries its elements' errors in proportion.", "The states at the Fermi level are averaged over about 0.1 eV.", "A label such as Sc1 counts that element's sites, in the structure's order.", "The formation energy is relative to hcp Sc (ferromagnetic in r²SCAN, unlike the real metal; the moments lower that metal by about 40 meV per Sc atom), black P (measured enthalpies usually start from red P or else from white P, which lies higher) and orthorhombic S₈."], "structure": {"cell": {"a": 5.234}, "sites": [["Sc", "1a", 0, 0, 0], ["Sc", "3c", 0, 0.5, 0.5], ["P", "1b", 0.5, 0.5, 0.5], ["S", "3d", 0.5, 0, 0]], "relaxed_in": "r²SCAN", "before_relaxation": {"source": "a calculated one from the Alexandria database", "space_group": "Pm-3m", "cell": {"a": 5.237}, "sites": [["Sc", "1a", 0, 0, 0], ["Sc", "3c", 0, 0.5, 0.5], ["P", "1b", 0.5, 0.5, 0.5], ["S", "3d", 0.5, 0, 0]]}}, "values": {"formation_energy_eV_per_atom": -2.045, "energy_above_hull_meV_per_atom": 5, "cohesive_energy_eV_per_atom": 5.59, "band_gap_eV": 0.0, "states_at_fermi_level_per_eV_per_atom": 0.45, "unenhanced_sommerfeld_coefficient_mJ_per_K2_per_mol_of_atoms": 1.06, "density_g_per_cm3": 3.56, "volume_Å3_per_atom": 17.92, "magnetic_order": "none", "dimensions_of_bonding": 3, "is_polar": false, "nearest_neighbours_Å": {"Sc–P": 2.62, "Sc–S": 2.62}, "neighbours": {"Sc1": "6 S at 2.62 Å [ScS₆ octahedron]", "Sc2": "2 P at 2.62 Å and 4 S at 2.62 Å [ScP₂S₄ octahedron]", "P": "6 Sc at 2.62 Å", "S": "6 Sc at 2.62 Å"}, "shortest_distances_of_other_pairs_Å": {"Sc–Sc": 3.7}, "lowest_mixture_of_other_formulas": [{"formula": "Sc3PS2", "space_group": "Immm", "share_of_atoms": 0.75, "formation_energy_eV_per_atom": -2.025, "structure_is_from": "Alexandria"}, {"formula": "ScS", "space_group": "P6_3/mmc", "share_of_atoms": 0.25, "formation_energy_eV_per_atom": -2.123, "structure_is_by_analogy": true}], "energy_above_that_mixture_meV_per_atom": 5}, "notes_on_the_results": {"notes": ["Through its 6 S, Sc1 shares edges with 12 Sc, and corners with 6 Sc (Sc–S–Sc 180°). Through its 2 P and 4 S, Sc2 shares edges with 12 Sc, and corners with 6 Sc (Sc–P/S–Sc 180°).", "Another structure of this formula, one from Alexandria in space group Cmmm, lies 3 meV per atom below the crystal, which counts as a tie, and has nearly the same volume.", "The relaxed crystal is itself among the listed phases, one from Alexandria.", "No lower state came from starting with parallel spins."]}, "run_times": {"relaxation_and_ground_state": ["The learned potential PET-MAD, first guess at the structure, which DFT may not use (8 atoms): 17 s on 4 vCPUs (Intel Xeon).", "r²SCAN single point, 5 runs (8 atoms): from 4 s (256 k-points, light settings) to 8 s (256 k-points, spin-polarised, light settings) on 4 vCPUs (Intel Xeon), summing to 28 s.", "r²SCAN relaxation (8 atoms, 256 k-points, 4 steps): 14 s on 4 vCPUs (Intel Xeon Platinum 8124M).", "r²SCAN single point with band energies (8 atoms, 500 k-points, bands at 78 k-points): 7 s on 4 vCPUs (Intel Xeon 6975P-C).", "Together these used 4.4 vCPU-minutes."]}}